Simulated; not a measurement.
{"formula": "Cr2CoB2", "space_group": "Cmmm", "property": "relaxed structure and formation energy", "method": {"name": "r²SCAN", "program": "dft", "known_error": "On magnetic metals in our tests, it missed measured formation enthalpies by 0.08 eV per atom and volumes by 2% on average. Its competing phases and elements may have used any of our builds. Put on one zero, their energies agreed within 0.13 meV per atom in nine of ten, but about one magnetic run in fifty ended in another state."}, "notes": ["A learned potential took the relaxation's first steps, and DFT finished it. No distortion of lower symmetry was looked for, except any that an order of spins or orbitals brings, so the crystal may be unstable against one.", "The hull is built from a list of measured and predicted phases of these elements, in the same method. Most of those were relaxed by a learned potential and then loosely by DFT, which in a few left the potential's cell as it was.", "In our tests the cohesive energies of 22 transition metals missed by 0.4 eV per atom on average, and a compound carries its elements' errors in proportion.", "The states at the Fermi level are averaged over about 0.1 eV.", "r²SCAN puts the magnetic metals Cr, Fe and Co too low in energy beside many of their compounds, so one that has been made can seem unstable, most of all where that element is among its competing phases. In our tests, the formation energies of CoSb, Co₂P, Zr₂Co, HfCo₂, FeGe, FeSi and Cr₃Si lay about 0.1 to 0.2 eV per atom above measured ones, but those of Pt's alloys with Cr or Fe (CrPt₃, FePt, FePt₃ and Fe₃Pt) lay about as far below.", "r²SCAN can give a metal moments that are too large, or that the real one lacks, and can choose the wrong order."], "values": {"formation_energy_eV_per_atom": -0.3, "energy_above_hull_meV_per_atom": 39, "cohesive_energy_eV_per_atom": 5.12, "band_gap_eV": 0.0, "states_at_fermi_level_per_eV_per_atom": 0.43, "unenhanced_sommerfeld_coefficient_mJ_per_K2_per_mol_of_atoms": 1.02, "density_g_per_cm3": 6.77, "volume_Å3_per_atom": 9.05, "magnetic_order": "ferromagnetic", "kind_of_order_is_decided_in_this_method": true, "net_moment_μB_per_formula_unit": 4.45, "dimensions_of_bonding": 3, "is_polar": false, "nearest_neighbours_Å": {"B–B": 1.76, "Co–B": 2.15, "Cr–B": 2.18}, "neighbours": {"Cr": "6 B (4 at 2.18 and 2 at 2.20 Å), 4 Co at 2.55 Å and 7 Cr at 2.73 to 2.97 Å", "Co": "2 B at 2.15 Å (180° apart) and 8 Cr at 2.55 Å", "B": "2 B at 1.76 Å (112° apart), 1 Co at 2.15 Å and 6 Cr (4 at 2.18 and 2 at 2.20 Å)"}, "shortest_distances_of_other_pairs_Å": {"Co–Co": 2.92}, "lowest_mixture_of_other_formulas": [{"formula": "CrB", "space_group": "I4_1/amd", "share_of_atoms": 0.8, "formation_energy_eV_per_atom": -0.424, "structure_is_from": "the Materials Project"}, {"formula": "Co", "share_of_atoms": 0.2}], "energy_above_that_mixture_meV_per_atom": 39}, "structure": {"cell": {"a": 2.92, "b": 10.54, "c": 2.939}, "sites": [["Cr", "4i", 0, 0.1408, 0], ["Co", "2c", 0.5, 0, 0.5], ["B", "4j", 0, 0.2963, 0.5]], "relaxed_in": "r²SCAN", "before_relaxation": {"source": "a calculated one from the Open Quantum Materials Database", "space_group": "Cmmm", "cell": {"a": 2.901, "b": 10.518, "c": 2.928}, "sites": [["Cr", "4i", 0, 0.1423, 0], ["Co", "2c", 0.5, 0, 0.5], ["B", "4j", 0, 0.2973, 0.5]]}}, "notes_on_the_results": {"notes": ["The formation energy is relative to antiferromagnetic bcc Cr, ferromagnetic fcc Co (lower in r²SCAN than its usual form) and α-rhombohedral B.", "Another structure of this formula, one built by analogy with a form of W₂CoB₂, in space group Immm, lies 32 meV per atom above the crystal."]}, "run_times": {"relaxation_and_ground_state": ["The learned potential PET-OMat, first guess at the structure, which DFT may not use (5 atoms): 8 s on 4 vCPUs (AMD EPYC).", "r²SCAN single point, 17 runs: from 7 s (5 atoms, 672 k-points, light settings) to 33 s (5 atoms, 1,944 k-points, spin-polarised) on 4 vCPUs (Intel Xeon), summing to 5.6 min.", "r²SCAN single point, 9 runs (spin-polarised): from 5 s (10 atoms, 336 k-points, light settings) to 20 s (20 atoms, 168 k-points, light settings) on 16 vCPUs, summing to 1.7 min.", "r²SCAN relaxation, 8 runs (spin-polarised): from 9 s (5 atoms, 1,944 k-points, 4 steps) to 36 s (10 atoms, 972 k-points, 5 steps) on 16 vCPUs, summing to 2.8 min.", "r²SCAN single point with band energies (5 atoms, 1,944 k-points, bands at 735 k-points, spin-polarised): 16 s on 16 vCPUs (Intel Xeon).", "Together these used 1.7 vCPU-hours."]}}